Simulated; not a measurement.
{"formula": "CoU2O6", "space_group": "P321", "property": "orbital make-up of the electronic states", "method": {"name": "r²SCAN+U (U = 2.3 eV on Co and 1 eV on uranium), with Löwdin's projections of the states", "program": "dft", "known_error": "We haven't tested it with a U on an f shell, and without a U another choice of orbitals often changes a share by 10 to 60% of itself, and typically moves a centre by 0.1 eV, or by 0.3 for an early metal's d and 0.7 for a metal's p."}, "notes": ["The DFT code projects the states on free atoms' orbitals, made orthogonal by Löwdin's method, and our own script averages over energy, so counts and shares are approximate.", "A shell's centre is the mean energy of the middle 80% of its filled states, over all its element's atoms, and its marks are the means around their 10% and 90% points. Its count includes its share of the bonds, so a formally empty shell has one too.", "What a shell has below the lowest energy that is counted, as in the 2s bands of N, O and F, is left out, so its count can be short.", "Energies are from the valence-band top, and states are counted down to −12 eV. A shell may have gaps between its marks, so its centre is a mean and needn't be a level. Weight in a distant band can pull a mark far out, and the centre too.", "The U lowers the filled states of the shell that it acts on and raises the empty ones, so these figures depend on its size.", "In reality the 5f states of U are much changed by spin–orbit coupling and by correlation, which are left out, so their figures are only a rough guide.", "The shares of the highest filled and the lowest empty state are means over any states that are degenerate with them. Those within 0.3 eV can differ, since a flatter band nearby can outweigh that state.", "The rest of the states lies in shells that aren't named, such as most elements' outer s, or in no orbital, as between the atoms. Most metals' empty p shells aren't projected on, so their neighbours' counts and shares take in part of that weight.", "The d shell of U is wide enough to take in part of the neighbours' states, so its weight in the filled states can be too high.", "The remaining notes are on the crystal's structure and ground state.", "The ground state's moments on uranium are the spins alone, without the orbital moments that spin–orbit coupling brings. The real moments on uranium, and their order, may be quite different, or they may vanish.", "In our tests on oxides, the gap in r²SCAN with a U missed measured ones by 0.5 eV on average, and was about as often too wide as too narrow.", "With spin–orbit coupling a gap in r²SCAN+U is usually too narrow, so it needn't be nearer the real one than the gap without.", "r²SCAN+U can choose the wrong magnetic order, or give one to a crystal that really has none."], "caution": "The crystal's structure or ground state is in some doubt; see the notes after the results.", "values": {"filled_shells": {"Co 3d": {"electrons_per_atom": 7.1, "centre_eV": -2.85, "lower_mark_eV": -5.3, "upper_mark_eV": -0.6}, "U 6d": {"electrons_per_atom": 1.5, "centre_eV": -4.1, "lower_mark_eV": -5.4, "upper_mark_eV": -2.2}, "U 5f": {"electrons_per_atom": 2.5, "centre_eV": -1.54, "lower_mark_eV": -3.8, "upper_mark_eV": 0.0}, "O 2p": {"electrons_per_atom": 4.7, "centre_eV": -3.07, "lower_mark_eV": -5.0, "upper_mark_eV": -1.3}}, "shares_within_0.3_eV_of_the_valence_band_top_percent": {"U 5f": 95, "O 2p": 2, "Co 3d": 2, "the rest": 1}, "shares_within_0.3_eV_of_the_conduction_band_bottom_percent": {"U 5f": 89, "O 2p": 4, "Co 3d": 3, "U 6d": 2, "the rest": 2}, "shares_of_the_highest_filled_state_percent": {"U 5f": 94, "O 2p": 3, "Co 3d": 2}, "shares_of_the_lowest_empty_state_percent": {"U 5f": 90, "O 2p": 3, "Co 3d": 2, "U 6d": 1, "the rest": 4}, "other_spins_edge_below_the_valence_band_top_eV": 0.11, "other_spins_edge_above_the_conduction_band_bottom_eV": 0.02, "top_and_bottom_have_opposite_spins": true}, "structure": {"cell": {"a": 9.172, "c": 4.988}, "sites": [["Co", "1a", 0, 0, 0], ["Co", "2d", "1/3", "2/3", 0.4946], ["U", "3e", 0.354, 0, 0], ["U", "3f", 0.6882, 0, 0.5], ["O", "6g", 0.1109, 0.5673, 0.2643], ["O", "6g", 0.1007, 0.2236, 0.2238], ["O", "6g", 0.2181, 0.4441, 0.7257]], "relaxed_in": "r²SCAN+U (U = 2.3 eV on Co and 1 eV on uranium)", "starting_structure": "a calculated one from the Materials Project"}, "ground_state": {"method": "r²SCAN+U", "program": "dft", "energy_above_hull_meV_per_atom": 0, "magnetic_order": "ferrimagnetic"}, "notes_on_the_results": {"notes": ["The remaining notes are on the crystal's structure and ground state.", "The electrons with a U may settle in several states, and this is the lowest that a search found in this cell."]}, "run_times": {"this_property": ["r²SCAN+U single point with density of states (27 atoms, 80 k-points, 539-point k-mesh for the density of states, spin-polarised): 2.6 min on 16 vCPUs (AMD EPYC)."]}}